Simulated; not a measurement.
{"film": "amorphous In–Ga oxide (In:Ga = 1:5)", "defect": "an oxygen vacancy", "method": "Plane-wave PAW DFT in VASP 6.6.1, with the potentials In_d, Ga_d_GW, Zn, O and H, at 450 eV, in a periodic amorphous cell of about 72 metal atoms, made self-consistent at the one k-point (¼, ¼, ¼). Each run begins with a rough one in PBEsol, which in a charged cell gives a BRMIX warning, as it starts from neutral atoms. Every run is a single point at a structure that r²SCAN relaxed in our DFT code, in a cell that a learned potential had quenched. A defect's structure is a minimum from a search about one site. It needn't be the lowest there, nor its charge the stable one. The cell has one defect for about 100 O, and a uniform background cancels any charge. Its O are matched to the perfect film's by the least movement, which also names any vacant site, and a distance from the defect is from the nearest of that site and its H. r²SCAN and LAK are meta-GGAs, and HSE06 is a screened hybrid. A quadrupole coupling, as NMR sees it, is C_Q = eQV_zz/h, where V_zz is the largest principal value in size of the electric field gradient at the nucleus, with the atoms at rest and no spin. η is that tensor's asymmetry, from 0 to 1, and near 1 the sign of C_Q means little. Q is 2.85783 for ²H, −25.58 for ¹⁷O, 772 for ¹¹⁵In, 107 for ⁷¹Ga and 122 for ⁶⁷Zn, in mb (Pyykkö, Mol. Phys. 116, 1328, 2018), the last good to 8%. The cores are frozen, so their polarisation is left out. The atoms described are any H, any hydroxyl's O, the nearest metal to any H on metal and, where electrons are trapped, the nearby metal or pair of metals whose spheres gain most s electrons in r²SCAN. Beside an H, those must also match the metals that hold the electrons in our DFT code. If that leaves no O or no metal, the most changed one is added, which is that within 4 Å whose 1s level the defect moves most, up or down. In, Ga and Zn count as bonded to O within 2.65, 2.35 and 2.5 Å, and to H within 2.45, 2.2 and 2.25, and H to O within 1.3.", "film's_making": "The film is modelled by 8 cubic, periodic and stoichiometric cells of 180 atoms, with no surface and no hydrogen of their own. A learned potential cooled each from a melt, at 10 K/ps from 1,900 to 700 K, at no pressure. r²SCAN relaxed the cells to zero pressure, though a cube keeps a shear stress of about 1 GPa, and aged them: it put a vacancy (neutral, and +2) or a proton at each O, or a hydride beside each metal atom, relaxed, undid that and relaxed again, and kept any form that was over 0.04 eV lower with no O–O or metal–metal bond. A wider search can still find lower ones. A sputtered or ALD film isn't made so, and its structure may differ.", "known_errors": "Against PySCF's r²SCAN with all electrons in 11 small molecules, the gradients at In, Ga and Zn were on average 10 to 12% too small with the usual potentials, and 2 to 4% with semicore ones, which free the next s and p shells. With either they were about 4% too small at O, and 3% too large at H. In four cells of amorphous InGaZnO₄, semicore potentials raised In's by 10%, Ga's by 9% and Zn's by 4%. No value here is corrected for that. In five defects' cells with the usual potentials, a cutoff of 600 eV or four k-points moved an element's in r²SCAN by under 1% on average. No larger cell was tried, and no second code has repeated a film.", "lab_check": "Against seven measured couplings of Zn, Ga and O in crystalline oxides and hydroxides, r²SCAN's median miss was 20%, which misses our bar of 15%, LAK's 20% and HSE06's 18%. r²SCAN's were 20 to 26% too small at three Ga, 43% at the one Zn, and up to 17% too large at three O. With semicore potentials, which we tried afterwards, its median miss was 18%. We found none at In or H, or in a film.", "series": "Quadrupole couplings: oxygen vacancies in amorphous In–Ga oxide (In:Ga = 1:5)", "cell": {"name": "cell 8, site 99", "atoms_with_no_defect": "In12 Ga60 O108", "side_Å": 12.98, "film's_density_g/cm³": 5.5}, "charge": "+2", "metals_about_the_vacant_site_in_the_perfect_film": "Ga3", "atoms_within_4_Å_of_the_defect_or_described_below,_by_their_numbers_in_this_cell,_xyz_in_Å": "the vacant site: 0.00 0.00 0.00; O 74: 1.18 0.99 -0.42; Ga 66: 0.65 -0.32 -1.63; O 91: -1.18 -0.16 -1.88; Ga 12: -1.70 1.28 -0.75; O 111: 0.38 0.03 2.30; Ga 41: 1.63 1.03 1.40; Ga 59: -0.40 -1.63 1.90; O 102: 1.20 -2.04 -1.36; O 141: -2.10 -1.44 1.13; O 73: -1.75 2.18 0.96; O 165: -0.86 2.58 -1.73; O 117: 0.29 -3.08 1.04; O 89: 0.91 2.73 1.67; In 5: 1.04 3.20 -0.88; O 108: 1.57 0.18 -3.16; O 116: -3.54 1.10 -0.58; Ga 19: 0.40 -3.70 -0.82; Ga 69: -2.70 -2.73 -0.12; Ga 70: -0.81 2.90 2.44; O 176: 3.44 -1.31 1.30", "nuclei": [{"nucleus": "¹⁷O of atom 91", "is": "the most changed O within 4 Å", "neighbours_(and_how_many_O_each_metal_has)": "Ga at 1.85 Å (4 O), Ga at 1.91 Å (4 O), Ga at 1.96 Å (4 O)", "from_the_defect_Å": 2.23, "in_the_perfect_film": "Ga at 1.84 Å (4 O), Ga at 1.84 Å (4 O), Ga at 2.08 Å (5 O)", "moved_from_there_Å": 0.37, "in_the_perfect_film_in_r²SCAN": {"C_Q_MHz": 4.65, "η": 0.37}, "C_Q_MHz": {"r²SCAN": 6.06, "LAK": 5.77, "HSE06": 6.19}, "η": {"r²SCAN": 0.43, "LAK": 0.45, "HSE06": 0.43}}, {"nucleus": "⁷¹Ga of atom 12", "is": "the most changed metal within 4 Å", "neighbours": "O at 1.83, 1.86, 1.91 and 1.93 Å; nearest metal Ga at 2.72 Å", "from_the_defect_Å": 2.26, "in_the_perfect_film": "O at 1.88, 1.89, 1.90, 2.02 and 2.08 Å; nearest metal Ga at 2.71 Å", "moved_from_there_Å": 0.38, "in_the_perfect_film_in_r²SCAN": {"C_Q_MHz": -13.1, "η": 0.73}, "C_Q_MHz": {"r²SCAN": 32.7, "LAK": 32.7, "HSE06": 33.7}, "η": {"r²SCAN": 0.39, "LAK": 0.39, "HSE06": 0.39}}], "other_atoms_within_4_Å": {"columns": "the atom (and its neighbours), its distance from the defect in Å, C_Q in MHz in the perfect film in r²SCAN, the same here in r²SCAN, LAK and HSE06, and η here in r²SCAN", "rows": ["O 74 (InGa2) 1.59 5.32 4.58 4.29 4.77 0.73", "Ga 66 (4 O) 1.79 22.4 8.1 7.9 8.4 0.87", "O 111 (Ga3) 2.33 5.13 5.40 5.08 5.56 0.33", "Ga 41 (4 O) 2.38 17.1 -16.8 -16.9 -17.6 0.66", "Ga 59 (4 O, was 5 O) 2.53 -13.9 -15.2 -15.2 -15.9 0.52", "O 102 (Ga3) 2.73 5.92 6.14 5.72 6.36 0.22", "O 141 (Ga3) 2.78 4.82 4.33 4.04 4.46 0.27", "O 73 (Ga3) 2.96 5.28 6.05 5.66 6.27 0.53", "O 165 (InGa2) 3.22 5.98 5.84 5.45 6.06 0.13", "O 117 (Ga3) 3.26 4.77 5.01 4.64 5.20 0.75", "O 89 (InGa3, was Ga3) 3.33 3.09 2.45 2.26 2.60 0.77", "In 5 (6 O, was 5 O) 3.48 235 186 183 197 0.74", "O 108 (Ga3) 3.53 5.52 5.22 4.91 5.36 0.30", "O 116 (Ga3) 3.76 5.33 5.28 4.95 5.47 0.60", "Ga 19 (5 O) 3.81 12.9 10.1 10.0 10.4 0.60", "Ga 69 (4 O) 3.84 -15.9 -16.6 -16.6 -17.4 0.63", "Ga 70 (4 O) 3.88 29.1 29.5 29.5 30.4 0.59", "O 176 (Ga3) 3.91 4.44 4.52 4.30 4.60 0.94"]}, "run_times": ["r²SCAN ground state, with core levels and field gradients, in VASP, 2 runs (179 to 180 atoms): 706 to 735 s each on 16 vCPUs (AMD EPYC, Intel Xeon).", "LAK ground state, with core levels and field gradients, in VASP (179 atoms): 814 s on 16 vCPUs (Intel Xeon).", "HSE06 ground state, with core levels and field gradients, in VASP (179 atoms): 2,992 s on 16 vCPUs (AMD EPYC)."]}